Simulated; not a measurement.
{"molecule": "PtCl(CO)", "what": "How carbonylchloroplatinum ionises, takes up an electron and breaks into ions, in the gas", "formula": "CClOPt", "ligands": {"CO": "carbonyl"}, "about": "Each species is calculated as one molecule in vacuum, in its lowest form found. Molecules are chosen to fill series, and some have never been made.", "series": ["The ions of MCl(CO), in the gas", "The ions of PtClₙ(CO), in the gas", "The ions of PtCl(CO)ₙ, in the gas", "Ions by the loss of Cl from MCl(CO), in the gas", "Ions by the loss of Cl from PtCl(CO)ₙ, in the gas", "Ions by the loss of CO from MCl(CO), in the gas", "Ions by the loss of CO from PtClₙ(CO), in the gas"], "method": {"program": "PySCF 2.15.1, with density fitting. Our own code converges most of its orbitals, by direct minimisation, moves the atoms, and does some of its sums in a faster order.", "structures": "Relaxed in ωB97X-D3(BJ) and def2-TZVP (def2-SVP on C and H past 12 atoms), with core potentials beyond Kr, and with diffuse s and p functions for an anion. Differences of its forces gave the harmonic vibrations. Hirshfeld's charges and spins rest on spherical, spin-restricted Hartree–Fock atoms in their ground configurations, with fractional fillings.", "search": "A neutral's shapes, conformers and spins were searched with the learned potential OrbMol-v2, and then with DFT. Each ion was relaxed in its likely spins, first in def2-SVP, from the neutral's structure, from forms that the potential proposed and, with up to 8 atoms, from stretched and bent ones. It's the lowest form that any start reached, even if its bonds changed. Other isomers weren't searched for, and may lie lower.", "energies": "Differences of single points on those structures, with all electrons and scalar relativity (X2C), in x2c-TZVPPall with diffuse s, p and d functions (on H, x2c-TZVPall with a diffuse s). Each electronic state is the lowest found in ωB97X-D3(BJ), and the other methods start from it. Open shells are unrestricted, and so is a singlet where that was found to lower it. The main method is ωB97M-V, whose VV10 term is added after convergence, and B2GP-PLYP is a double hybrid. Each species has the spin that is lowest in ωB97M-V, unless all three other functionals put another lower. PBE0, and r²SCAN more so, tend to spread a hole or an extra electron too widely, which makes such ions too stable. An anion counts only if it holds its electron, in ωB97M-V and at its own structure, since the energy of one that doesn't depends on the basis.", "CCSD(T)": "On BHandHLYP's determinant of the same state, in x2c-QZVPPall with diffuse s to f functions (on H, x2c-TZVPPall with diffuse s and p). The empty orbitals are cut to the natural ones with fillings over about 10⁻⁴, and MP2 adds the rest. The valence is correlated, with the outer core of groups 1 to 12 and the filled d shell of groups 13 and 14. It isn't extrapolated to a complete basis.", "shared_terms": "Every method's value includes the same spin–orbit shift, from two-component X2C with Boettger's screening, in a split-valence basis, with 30% exact and 70% non-collinear Slater exchange, whose spin part is scaled where a transition metal's spin would otherwise change. In tests that scaling itself lowered a state by up to 0.14 eV (2% of an ionisation energy), and which states had it isn't recorded. The shift can also miss much of a degenerate level's lowering, which matters most in small radicals of heavy metals. Adiabatic values and thresholds are for 0 K, with the same unscaled zero-point energies. Vertical ones have none. An affinity is positive where the anion lies below the neutral.", "neutrals_whose_search_was_refined_in_PBE0-D3(BJ)_in_dft": ["Pt(CO)", "PtCl", "CO"]}, "checks_against_measurements": ["On 24 measured vertical ionisation energies of transition metals' compounds (d⁰ and d¹⁰ halides and oxides, metallocenes and two carbonyls), ωB97M-V is off by a mean of 0.22 eV (2.3%), which passes the limit of 5% that was set beforehand, as do its trends. It had no case like this one, so this counts as unchecked.", "On 23 measured adiabatic ionisation energies of transition metals' compounds (small oxides, carbonyls, Cp compounds and three monofluorides), ωB97M-V is off by a mean of 0.22 eV (2.9%), which passes the limit of 5% that was set beforehand, as do its trends. It had no case like this one, so this counts as unchecked.", "On 36 measured adiabatic electron affinities of transition metals' compounds (mostly oxides and carbonyls, with only two halides), ωB97M-V is off by a mean of 0.20 eV (9.8%), which passes the limit of 12% that was set beforehand, as do its trends. It had no case like this one, so this counts as unchecked.", "On 14 measured vertical detachment energies (two thirds of them of metal halides' closed-shell anions), ωB97M-V is off by a mean of 0.13 eV (2.7%), but that is too few to judge. It gave no value for 1 more. Its mean signed error is -2.0%, and its largest is 0.22 eV. Its differences between related molecules are 17% off, and 5 of the 5 that are clearly not zero have the right sign. The other methods' mean errors are PBE0-D3(BJ) 11.1% on 14, r²SCAN-D4 15.0% on 14, B2GP-PLYP-D3(BJ) 5.4% on 14, CCSD(T) 1.2% on 14.", "On 16 measured thresholds of dissociative ionisation (of halomethanes, three hydrides and three carbonyls), ωB97M-V is off by a mean of 0.25 eV (2.1%), which passes the limit of 3% that was set beforehand, as do its trends. It had no case like this one, so this counts as unchecked.", "Vertical affinities and the other thresholds have no check of their own."], "check_of_the_search": "120 of these molecules, of up to 25 atoms, were drawn at random and calculated again from other starts, with twice the search. Of 63 main-group ones, 59 kept their ionisation energies and adiabatic affinity within 0.05 eV (about 0.5% of an ionisation energy), and in 1 a value changed by over 0.2 eV or only one search found the ion. Of 57 with a transition metal, 54 kept their ionisation energies and adiabatic affinity within 0.05 eV (about 0.5% of an ionisation energy), and in none a value changed by over 0.2 eV or only one search found the ion.", "check_in_a_second_code": "Psi4 1.11 repeated ωB97M-V's single points for 56 small molecules drawn at random, from its own first guess and with no search for the electronic state. Of 99 adiabatic ionisation energies and affinities, 88 agree within 0.02 eV (about 0.2% of an ionisation energy, or 1% of an affinity), and 9 differ by over 0.1 eV. In 8 of those Psi4's total energies are the higher, as they would be if it stopped in a higher state. The median difference is 0.3 meV. ", "doubts": ["Some of these results are doubtful; see the notes after them."], "ionisation": {"vertical_ionisation_energy": {"eV": {"ωB97M-V": 10.25, "PBE0-D3(BJ)": 10.21, "r²SCAN-D4": 10.18, "B2GP-PLYP-D3(BJ)": 10.31, "CCSD(T)": 10.3}, "agreement": "They agree on its sign, and span 0.13 eV (1% of ωB97M-V's).", "of_which_eV": {"spin–orbit": 0.01}}, "adiabatic_ionisation_energy": {"eV": {"ωB97M-V": 9.9, "PBE0-D3(BJ)": 9.88, "r²SCAN-D4": 9.81, "B2GP-PLYP-D3(BJ)": 9.83, "CCSD(T)": 9.76}, "agreement": "They agree on its sign, and span 0.14 eV (1% of ωB97M-V's).", "of_which_eV": {"zero-point": 0.0, "spin–orbit": 0.19}}, "the_ion's_relaxation_from_the_neutral's_structure_in_ωB97M-V_eV": -0.53, "the_orbital_that_is_emptied_in_ωB97M-V": {"percent_on": {"Cl 3p": 69, "Pt 5d": 23}, "rms_radius_Å": 1.8, "without_that_electron_it_is_a": "triplet"}}, "attachment": {"vertical_electron_affinity": {"eV": {"ωB97M-V": 3.16, "PBE0-D3(BJ)": 3.29, "r²SCAN-D4": 3.47, "B2GP-PLYP-D3(BJ)": 3.61, "CCSD(T)": 3.55}, "agreement": "They agree on its sign, and span 0.45 eV (14% of ωB97M-V's).", "of_which_eV": {"spin–orbit": -0.3}}, "adiabatic_electron_affinity": {"eV": {"ωB97M-V": 3.32, "PBE0-D3(BJ)": 3.48, "r²SCAN-D4": 3.69, "B2GP-PLYP-D3(BJ)": 3.81, "CCSD(T)": 3.74}, "agreement": "They agree on its sign, and span 0.49 eV (15% of ωB97M-V's).", "of_which_eV": {"zero-point": 0.0, "spin–orbit": -0.28}}, "anion's_vertical_detachment_energy": {"eV": {"ωB97M-V": 3.5, "PBE0-D3(BJ)": 3.61, "r²SCAN-D4": 3.78, "B2GP-PLYP-D3(BJ)": 3.93, "CCSD(T)": 3.88}, "agreement": "They agree on its sign, and span 0.43 eV (12% of ωB97M-V's).", "of_which_eV": {"spin–orbit": -0.26}}, "the_ion's_relaxation_from_the_neutral's_structure_in_ωB97M-V_eV": -0.15, "the_extra_electron's_orbital_in_the_relaxed_anion_in_ωB97M-V": {"percent_on": {"Pt 5d": 50, "Pt 6s": 43}, "rms_radius_Å": 1.5, "without_that_electron_it_is_a": "doublet"}}, "breaking": {"a_threshold_is": "The least energy that an electron has to bring, for two parts at rest in their lowest forms. An ion can appear later than that, since no barrier or rate of breaking is calculated, and attachment happens only at the molecule's resonances, which aren't calculated either. A negative threshold means that the step gives out energy. To break a bond into neutrals or an ion pair, an electron usually has to excite the molecule first, which can take several eV more than the energy given. Only the breaks that are listed were calculated, and another, such as one within a ligand or the loss of H2 or HX, may need less.", "breaks": [{"parts": [{"species": "Pt(CO)", "name": "carbonylplatinum", "spins": {"Pt(CO)": "singlet", "Pt(CO)⁺": "doublet", "Pt(CO)⁻": "doublet"}, "in_ωB97M-V_eV": {"adiabatic ionisation energy": 8.88, "adiabatic electron affinity": 0.98}}, {"species": "Cl", "name": "chlorine atom", "spins": {"Cl": "doublet", "Cl⁺": "triplet", "Cl⁻": "singlet"}, "in_ωB97M-V_eV": {"adiabatic ionisation energy": 12.99, "adiabatic electron affinity": 3.59}}], "thresholds": [{"bond dissociation energy at 0 K": "PtCl(CO) → Pt(CO) + Cl", "eV": {"ωB97M-V": 3.31, "PBE0-D3(BJ)": 3.22, "r²SCAN-D4": 3.18, "B2GP-PLYP-D3(BJ)": 2.98, "CCSD(T)": 2.97}, "agreement": "They agree on its sign, and span 0.34 eV (10% of ωB97M-V's).", "of_which_eV": {"zero-point": -0.04, "spin–orbit": 0.27}}, {"dissociative ionisation": "e⁻ + PtCl(CO) → Pt(CO)⁺ + Cl + 2 e⁻", "eV": {"ωB97M-V": 12.19, "PBE0-D3(BJ)": 12.38, "r²SCAN-D4": 12.63, "B2GP-PLYP-D3(BJ)": 12.33, "CCSD(T)": 12.27}, "agreement": "They agree on its sign, and span 0.44 eV (4% of ωB97M-V's).", "of_which_eV": {"zero-point": -0.04, "spin–orbit": 0.19}, "dissociation_energy_of_PtCl(CO)⁺_into_these_in_ωB97M-V_eV": 2.29}, {"dissociative ionisation": "e⁻ + PtCl(CO) → Pt(CO) + Cl⁺ + 2 e⁻", "eV": {"ωB97M-V": 16.3, "PBE0-D3(BJ)": 16.19, "r²SCAN-D4": 16.2, "B2GP-PLYP-D3(BJ)": 15.86, "CCSD(T)": 15.87}, "agreement": "They agree on its sign, and span 0.44 eV (3% of ωB97M-V's).", "of_which_eV": {"zero-point": -0.04, "spin–orbit": 0.3}, "dissociation_energy_of_PtCl(CO)⁺_into_these_in_ωB97M-V_eV": 6.4}, {"dissociative attachment": "e⁻ + PtCl(CO) → Pt(CO)⁻ + Cl", "eV": {"ωB97M-V": 2.34, "PBE0-D3(BJ)": 2.08, "r²SCAN-D4": 1.9, "B2GP-PLYP-D3(BJ)": 1.78, "CCSD(T)": 1.78}, "agreement": "They agree on its sign, and span 0.56 eV (24% of ωB97M-V's).", "of_which_eV": {"zero-point": -0.07, "spin–orbit": 0.21}, "dissociation_energy_of_PtCl(CO)⁻_into_these_in_ωB97M-V_eV": 5.66}, {"dissociative attachment": "e⁻ + PtCl(CO) → Pt(CO) + Cl⁻", "eV": {"ωB97M-V": -0.27, "PBE0-D3(BJ)": -0.3, "r²SCAN-D4": -0.4, "B2GP-PLYP-D3(BJ)": -0.53, "CCSD(T)": -0.55}, "agreement": "They agree on its sign, and span 0.28 eV (104% of ωB97M-V's).", "of_which_eV": {"zero-point": -0.04, "spin–orbit": 0.31}, "dissociation_energy_of_PtCl(CO)⁻_into_these_in_ωB97M-V_eV": 3.05}, {"ion pair": "e⁻ + PtCl(CO) → Pt(CO)⁺ + Cl⁻ + e⁻", "eV": {"ωB97M-V": 8.61, "PBE0-D3(BJ)": 8.86, "r²SCAN-D4": 9.06, "B2GP-PLYP-D3(BJ)": 8.82, "CCSD(T)": 8.75}, "agreement": "They agree on its sign, and span 0.45 eV (5% of ωB97M-V's).", "of_which_eV": {"zero-point": -0.04, "spin–orbit": 0.23}}]}, {"parts": [{"species": "PtCl", "name": "platinum monochloride", "spins": {"PtCl": "doublet", "PtCl⁺": "triplet", "PtCl⁻": "singlet"}, "in_ωB97M-V_eV": {"adiabatic ionisation energy": 9.57, "adiabatic electron affinity": 2.03}}, {"species": "CO", "name": "carbon monoxide", "spins": {"CO": "singlet", "CO⁺": "doublet"}, "in_ωB97M-V_eV": {"adiabatic ionisation energy": 14.21}, "notes": ["No form of CO⁻ was found that holds its electron and lies less than 1 eV above CO, in ωB97X-D3(BJ) and without zero-point energy."]}], "thresholds": [{"bond dissociation energy at 0 K": "PtCl(CO) → PtCl + CO", "eV": {"ωB97M-V": 2.44, "PBE0-D3(BJ)": 2.83, "r²SCAN-D4": 3.11, "B2GP-PLYP-D3(BJ)": 2.77, "CCSD(T)": 2.58}, "agreement": "They agree on its sign, and span 0.67 eV (27% of ωB97M-V's).", "of_which_eV": {"zero-point": -0.09, "spin–orbit": -0.08}}, {"dissociative ionisation": "e⁻ + PtCl(CO) → PtCl⁺ + CO + 2 e⁻", "eV": {"ωB97M-V": 12.0, "PBE0-D3(BJ)": 12.31, "r²SCAN-D4": 12.46, "B2GP-PLYP-D3(BJ)": 12.31, "CCSD(T)": 12.13}, "agreement": "They agree on its sign, and span 0.46 eV (4% of ωB97M-V's).", "of_which_eV": {"zero-point": -0.09, "spin–orbit": -0.18}, "dissociation_energy_of_PtCl(CO)⁺_into_these_in_ωB97M-V_eV": 2.11}, {"dissociative ionisation": "e⁻ + PtCl(CO) → PtCl + CO⁺ + 2 e⁻", "eV": {"ωB97M-V": 16.65, "PBE0-D3(BJ)": 16.81, "r²SCAN-D4": 16.94, "B2GP-PLYP-D3(BJ)": 16.79, "CCSD(T)": 16.58}, "agreement": "They agree on its sign, and span 0.36 eV (2% of ωB97M-V's).", "of_which_eV": {"zero-point": -0.09, "spin–orbit": -0.08}, "dissociation_energy_of_PtCl(CO)⁺_into_these_in_ωB97M-V_eV": 6.75}, {"dissociative attachment": "e⁻ + PtCl(CO) → PtCl⁻ + CO", "eV": {"ωB97M-V": 0.41, "PBE0-D3(BJ)": 0.67, "r²SCAN-D4": 0.73, "B2GP-PLYP-D3(BJ)": 0.4, "CCSD(T)": 0.17}, "agreement": "They agree on its sign, and span 0.56 eV (137% of ωB97M-V's).", "of_which_eV": {"zero-point": -0.1, "spin–orbit": 0.23}, "dissociation_energy_of_PtCl(CO)⁻_into_these_in_ωB97M-V_eV": 3.73}, {"ion pair": "e⁻ + PtCl(CO) → PtCl⁻ + CO⁺ + e⁻", "eV": {"ωB97M-V": 14.62, "PBE0-D3(BJ)": 14.65, "r²SCAN-D4": 14.56, "B2GP-PLYP-D3(BJ)": 14.42, "CCSD(T)": 14.17}, "agreement": "They agree on its sign, and span 0.48 eV (3% of ωB97M-V's).", "of_which_eV": {"zero-point": -0.09, "spin–orbit": 0.23}}]}], "notes": ["In ωB97M-V the lowest dissociative ionisation here is e⁻ + PtCl(CO) → PtCl⁺ + CO + 2 e⁻, at 12.00 eV. It's the lowest in the other methods too.", "In ωB97M-V the lowest dissociative attachment here is e⁻ + PtCl(CO) → Pt(CO) + Cl⁻, at -0.27 eV. It's the lowest in the other methods too."]}, "structures": [{"species": "PtCl(CO)", "spin": "doublet", "⟨S²⟩_in_ωB97M-V": 0.75, "starts_relaxed": {"by the learned potential": 32, "by DFT": 5}, "in_ωB97X-D3(BJ)": {"parts": [{"part": "Pt", "count": 1, "Hirshfeld_charge_e": 0.33, "Hirshfeld_spin": 0.93}, {"part": "Cl", "count": 1, "distances_Å": {"Pt–Cl": 2.251}, "Hirshfeld_charge_e": -0.34, "Hirshfeld_spin": 0.03}, {"part": "CO", "count": 1, "distances_Å": {"Pt–C": 1.874}, "Hirshfeld_charge_e": 0.0, "Hirshfeld_spin": 0.04}], "angles_degrees": {"C–Pt–Cl": [180]}, "zero_point_energy_eV": 0.258, "harmonic_wavenumbers_cm⁻¹": "83 84 387 459 460 490 2197", "atoms_Å": "Pt 0.000 0.000 0.000; Cl 1.439 -1.505 0.854; C -1.200 1.256 -0.702; O -1.928 2.018 -1.120"}}, {"species": "PtCl(CO)⁺", "spin": "singlet", "spins_relaxed": ["singlet", "triplet"], "electronic_energies_of_other_low_spins_over_this_one_eV": {"triplet": {"ωB97M-V": 0.38, "PBE0-D3(BJ)": 0.43, "r²SCAN-D4": 0.51, "B2GP-PLYP-D3(BJ)": 0.55}}, "starts_relaxed": {"by the learned potential": 32, "by DFT": 10}, "in_ωB97X-D3(BJ)": {"parts": [{"part": "Pt", "count": 1, "Hirshfeld_charge_e": 0.69}, {"part": "Cl", "count": 1, "distances_Å": {"Pt–Cl": 2.166}, "Hirshfeld_charge_e": 0.03}, {"part": "CO", "count": 1, "distances_Å": {"Pt–C": 1.845}, "Hirshfeld_charge_e": 0.28}], "angles_degrees": {"C–Pt–Cl": [93]}, "zero_point_energy_eV": 0.26, "harmonic_wavenumbers_cm⁻¹": "98 407 416 458 500 2322", "atoms_Å": "Pt 0.000 0.000 0.000; Cl 1.247 -0.540 1.686; C 0.932 1.562 -0.309; O 1.513 2.503 -0.474"}}, {"species": "PtCl(CO)⁻", "spin": "singlet", "spins_relaxed": ["singlet", "triplet"], "starts_relaxed": {"by the learned potential": 18, "by DFT": 6}, "in_ωB97X-D3(BJ)": {"parts": [{"part": "Pt", "count": 1, "Hirshfeld_charge_e": -0.2}, {"part": "Cl", "count": 1, "distances_Å": {"Pt–Cl": 2.316}, "Hirshfeld_charge_e": -0.49}, {"part": "CO", "count": 1, "distances_Å": {"Pt–C": 1.784}, "Hirshfeld_charge_e": -0.31}], "angles_degrees": {"C–Pt–Cl": [180]}, "zero_point_energy_eV": 0.259, "harmonic_wavenumbers_cm⁻¹": "86 87 318 529 529 597 2034", "atoms_Å": "Pt 0.000 0.000 0.000; Cl 1.464 -1.571 0.867; C -1.126 1.214 -0.663; O -1.860 2.005 -1.094"}}], "notes_on_the_results": {"doubts": ["ωB97M-V is 0.55 eV from CCSD(T) for e⁻ + PtCl(CO) → Pt(CO)⁻ + Cl (and over 0.35 eV for the anion's vertical detachment energy, the vertical electron affinity, the adiabatic electron affinity and 2 more thresholds), so the main value is unsure.", "The spin–orbit shift, which is only rough for a transition metal's ions, is 0.31 eV for e⁻ + PtCl(CO) → Pt(CO) + Cl⁻."]}, "run_times": ["search over shapes, conformers and spins, with the learned potential OrbMol-v2 (4 atoms): 18 s on 4 vCPUs (AMD EPYC).", "ωB97X-D3(BJ) relaxations of a neutral species, with its vibrations, and its single points in four functionals and with spin–orbit coupling, and its ions at that structure, its Hartree–Fock orbitals and its dipole in small fields, in PySCF, 5 runs (1 to 4 atoms): 20 to 835 s each on 4 vCPUs (AMD EPYC).", "CCSD(T) in a quadruple-zeta basis, in PySCF, 6 runs (4 atoms): 97 to 577 s each on 16 vCPUs (AMD EPYC, Intel Xeon).", "search over the ions' shapes, conformers and spins, with the learned potential OrbMol-v2, 2 runs (3 to 4 atoms): 17 to 29 s each on 4 vCPUs (AMD EPYC).", "ωB97X-D3(BJ) relaxations of a cation, with its vibrations, and its single points in four functionals and with spin–orbit coupling, in PySCF, 5 runs (1 to 4 atoms): 14 to 618 s each on 4 vCPUs (AMD EPYC).", "ωB97X-D3(BJ) relaxations of an anion, with its vibrations, and its single points in four functionals and with spin–orbit coupling, in PySCF, 4 runs (1 to 4 atoms): 13 to 389 s each on 4 vCPUs (AMD EPYC).", "CCSD(T) in a quadruple-zeta basis, in PySCF, 9 runs (2 to 3 atoms): 74 to 233 s each on 8 vCPUs (AMD EPYC).", "CCSD(T) in a quadruple-zeta basis, in PySCF, 5 runs (1 to 2 atoms): 6 to 11 s each on 4 vCPUs (AMD EPYC).", "ωB97X-D3(BJ) relaxations of an anion, in PySCF (2 atoms): 14 s on 4 vCPUs (AMD EPYC)."]}